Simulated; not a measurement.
{"property": "capture of carriers at a defect's level", "host": "Hf₀.₅Zr₀.₅O₂ in hafnia's polar orthorhombic form, with Hf and Zr in alternate (001) planes", "formula": "HfZrO4", "space_group": "Pc", "defect": "a vacancy of O next to a vacancy of Zr", "symbol": "v_O–v_Zr", "level": "(0/-1)", "lies_on": "site 1 of O's 4 kinds (1 Hf and 2 Zr at a mean 2.11 Å in the crystal)", "series": ["Capture at the levels of v_O–v_Zr in Hf₀.₅Zr₀.₅O₂ in hafnia's polar orthorhombic form, with Hf and Zr in alternate (001) planes", "Capture at the (0/-1) level of v_O in Hf₀.₅Zr₀.₅O₂ in hafnia's polar orthorhombic form, with Hf and Zr in alternate (001) planes, alone and with a neighbouring defect", "Capture at the (0/-1) level of v_Zr in Hf₀.₅Zr₀.₅O₂ in hafnia's polar orthorhombic form, with Hf and Zr in alternate (001) planes, alone and with a neighbouring defect"], "method": "Every value is calculated by DFT, and not measured, in our plane-wave PAW DFT code. Each is under its method's name: the screened hybrid HSE06; DD-r²SCAN, which is r²SCAN with a share of 1/ε∞ = 0.205 of unscreened exact exchange; the middle-range hybrid HISS; or plain r²SCAN, whose gap is too narrow. The cell has 144 sites, on r²SCAN's lattice, with one mean-value k-point and smooth cutoffs centred on 510 eV (HSE06 and HISS) and 540 eV (DD-r²SCAN and r²SCAN). Each charge's start came from a search of many sites, shapes and spins in r²SCAN and HSE06, on an earlier build. HSE06 relaxed those starts. To find two states that a downhill path joins, one charge's structure is then given the other charge and relaxed. Each method relaxed both states at those spins, and followed each along the line through the minima, with closed shells kept unpolarised. Lower electronic states were searched for at both minima's structures, and not at the other points. The points take a looser SCF tolerance than the default, which moved a test's energy by under 0.2 meV. Where the carrier leaves its orbital on the defect, the difference of the two curves is extended as a straight line. Levels have Kumagai and Oba's correction (Phys. Rev. B 89, 195205), and count from that method's own band edges. The ions beyond the cell are added, as a second vibration that a point charge displaces, to the relaxation energies, Huang–Rhys factors, light, barriers and cross-sections. Cross-sections follow Alkauskas, Yan and Van de Walle (Phys. Rev. B 90, 075202), on each method's anharmonic curves. All take HSE06's electron–phonon coupling with the bands within 26 meV of the edge, uncorrected for the cell's charge, and a point charge's Sommerfeld factor at HSE06's harmonic mean mass. That analysis is by our own code. There is no spin–orbit coupling, dispersion term, vibrational entropy or narrowing of the gap by vibrations.", "lab_check": {"result": "This kind missed most of the marks that were set before it was compared with measurements. Only its levels passed. The figures are HSE06's, mostly for Si, Ge and GaN, and no gate oxide or silicon nitride was checked.", "levels": "Passed in HSE06 and DD-r²SCAN, and missed in the other two. 55 of 57 were found, and missed by 0.13 eV on average (10% of the gap), and by up to 0.67. DD-r²SCAN's missed by 0.13, HISS's by 0.18 and r²SCAN's by 0.28. Differences within a host missed by 0.14 eV, which is 90% of their mean size, though those over 0.2 eV had the right sign in 93% of pairs. The only three in oxides (Ga₂O₃ and ZnO) were all about 0.4 eV too shallow (34 to 71% of their depth). HSE06's gaps of GaN and AlN are 8% too narrow, and the other hybrids' 5 to 16% too wide. Oxides' gaps may be further off.", "relaxation_energies": "Missed. 20 were too large by 0.17 eV on average (53% of the measured mean), as an offset and not a factor, and the other hybrids' were larger still. In GaN about 0.07 eV of that comes from how the measured ones are defined. Changes within a host were good to 28%, and those over 0.1 eV had the right sign in 96% of pairs. Ten phonon energies were 37% too low, largely as they leave out the ions beyond the cell.", "light": "Missed. All 16 energies were too low, by 0.45 eV on average (17%; DD-r²SCAN's missed by 12% and HISS's by 11%) and by up to 1.3 in ZnO, though changes over 0.2 eV within a host all had the right sign. Ten widths in GaN were within 11% on average, but their order was unreliable.", "cross_sections": "Missed badly. 30 of 44 got a value. The 16 that release under three times their relaxation energy were off by a median factor of 10, and by up to 10⁵. The other 14 were off by a median factor of about 6,000, and by up to 10¹⁰ or more, nearly all too low, as were all 7 at attractive centres.", "barriers": "Missed. The cross-sections' own had a value for only 11, which missed by 0.02 eV on average, or as much as their size. Of the 16 classical barriers on the curves, 8 were under 0.1 eV, and the rest were 0.12 to 2.3 eV. So a high barrier or a small cross-section here doesn't show that the real capture is slow."}, "known_error": "A random sample, of 69 levels of 25 defects, was repeated in HSE06 in a cell about twice as large, at one k-point. In gaps over 2 eV the levels moved by 0.3% of the gap on average, the relaxation energies by 1.5% of their mean and the barriers by 5% of theirs. In narrower gaps those were 1.3%, 7% and 27%, the last mostly in a few cases. Cross-sections typically moved under twofold, but at worst by over 10⁵ (in Ge). By the later, fuller set of those repeats, about one in nine distances between the minima, and one in seven Huang–Rhys factors, moved by 10% or more. Searching 26 crossings in all coordinates changed their barriers by about 20% of their mean, and lowered 5 by over 0.1 eV. In a small cell, VASP's HSE06 repeated 172 sums of the two relaxation energies to 0.3% of their mean in the wider gaps, and to 0.5% in the narrower. In one more it ended in another electronic state, and was 55% higher. A barrier that rests on an extended curve is rough. Searching 61 defects again, with three times the random moves, found a lower state at 7 of their 183 stable charges (4%).", "definitions": "Q is the mass-weighted distance along the straight line from the higher charge's minimum (x = 0) to the lower's (x = 1). A charge's relaxation energy is its energy at the other's structure above its own minimum. Its phonon energy is from the cell's curvature along Q about that minimum, and its Huang–Rhys factor counts the phonons in its relaxation. A barrier on the curves is the least classical energy at which the two states meet, with the carrier at its band's edge. Tunnelling or a crossing off the line can make a real activation energy far lower, and a repulsive centre's field adds to it. Marcus's is (released − λ)²/4λ, for the mean relaxation energy λ, where the two are within twofold. A capture is inverted if it releases more than the final charge's relaxation energy. Light's energies are vertical ones, between the level and that band's edge. They're given where they lie in the gap and both charges keep the carrier on the defect, and don't show that it glows. A width is at half height, for a Gaussian. It takes one vibration along the line for all those in the cell, and so is narrower than they would give wherever soft and stiff ones both take part. A cross-section is for direct capture by many phonons alone, into one final structure, and is the coefficient over √(3kT/m), with the density-of-states mass. It leaves out capture through excited or hydrogen-like states, other vibrations, Auger capture and light, so a real one can be far larger. The carrier is taken to be in its band, though many oxides trap holes by themselves. A host's atom between the sites, with an empty site beside it, has sometimes just swung aside by about 1 Å, with its bonds whole. A small v is a vacancy.", "notes_with_values_in_HSE06_unless_they_name_another_method": ["In this host HSE06 traps a hole with no defect, about 0.35 eV from its band's edge. So a defect binds one only by as much as its level is deeper than that.", "Some of these results are doubtful; see the notes after them."], "band_gap_eV": {"HSE06": 5.62, "DD-r²SCAN": 6.33, "HISS": 6.49, "r²SCAN": 4.47}, "level_above_valence_band_eV": {"HSE06": 1.68, "DD-r²SCAN": 1.82, "HISS": 2.21, "r²SCAN": 0.65}, "distance_between_the_minima_u½Å": {"HSE06": 3.71, "DD-r²SCAN": 3.83, "HISS": 4.01, "r²SCAN": 3.76}, "longest_move_of_an_atom_Å": {"HSE06": 0.51, "DD-r²SCAN": 0.55, "HISS": 0.61, "r²SCAN": 0.47}, "part_of_each_relaxation_energy_from_ions_beyond_the_cell_eV": 0.29, "states": [{"charge": 0, "net_spin_μB": 0, "structure_in_HSE06": "One O lies between the sites, with 1 O at 1.45 Å, 2 Hf at 2.11 to 2.18 Å and 1 Zr at 2.55 Å. A 7-fold site of Zr is empty, 3.23 Å from the O. A 3-fold site of O is empty, 1.13 Å from the O. A 3-fold site of O is empty, 4.07 Å from the O.", "relaxation_energy_eV": {"HSE06": 2.46, "DD-r²SCAN": 2.55, "HISS": 3.32, "r²SCAN": 1.32}, "phonon_energy_meV": {"HSE06": 75, "DD-r²SCAN": 76, "HISS": 84, "r²SCAN": 66}, "Huang_Rhys_factor": {"HSE06": 32.0, "DD-r²SCAN": 33.0, "HISS": 40.0, "r²SCAN": 19.0}}, {"charge": -1, "net_spin_μB": 1, "structure_in_HSE06": "A 7-fold site of Zr is empty. A 3-fold site of O is empty. The two empty sites are 2.03 Å apart. Of the host's other atoms, these have drawn together: Zr–O from 3.45 to 2.72 Å.", "relaxation_energy_eV": {"HSE06": 3.81, "DD-r²SCAN": 4.0, "HISS": 4.2, "r²SCAN": 3.6}, "phonon_energy_meV": {"HSE06": 34, "DD-r²SCAN": 33, "HISS": 33, "r²SCAN": 32}, "Huang_Rhys_factor": {"HSE06": 110.0, "DD-r²SCAN": 120.0, "HISS": 120.0, "r²SCAN": 110.0}}], "electron_capture": {"reaction": "v_O–v_Zr(0) + e⁻ → v_O–v_Zr(-1)", "centre": "neutral", "energy_released_eV": {"HSE06": 3.94, "DD-r²SCAN": 4.51, "HISS": 4.29, "r²SCAN": 3.82}, "barrier_rests_on_an_extended_curve_in": "HSE06, DD-r²SCAN, HISS and r²SCAN", "barrier_on_the_curves_eV": {"HSE06": 0.0, "DD-r²SCAN": "0.0 to 0.2, by where the extension begins", "HISS": 0.0, "r²SCAN": 0.01}, "Marcus's_barrier_eV": {"HSE06": 0.05, "DD-r²SCAN": 0.12, "HISS": 0.02}, "emitted_light_eV": {"HSE06": 0.13, "DD-r²SCAN": 0.5, "HISS": 0.09, "r²SCAN": 0.22}, "no_cross_section": "No usable electron–phonon coupling was obtained."}, "hole_capture": {"reaction": "v_O–v_Zr(-1) + h⁺ → v_O–v_Zr(0)", "centre": "attractive", "energy_released_eV": {"HSE06": 1.68, "DD-r²SCAN": 1.82, "HISS": 2.21, "r²SCAN": 0.65}, "Marcus's_barrier_eV": {"HSE06": 0.17, "DD-r²SCAN": 0.16, "HISS": 0.16}, "absorbed_light_that_frees_the_carrier_eV": {"HSE06": 5.49, "DD-r²SCAN": 5.83, "HISS": 6.41, "r²SCAN": 4.25}, "doubts_on_the_cross_section": "The coupling was taken at a minimum beyond the stretch over which the curves follow one orbital, so it may be another orbital's. An attractive centre often captures much faster through its hydrogen-like states.", "direct_multiphonon_cross_section_at_300_K_cm²": {"HSE06": 3e-16, "DD-r²SCAN": 8e-16, "HISS": 7.7e-17, "r²SCAN": 1.8e-18}, "its_range_among_the_hybrids_in_decades": 1.0, "in_HSE06": {"coupling_eV_per_u½Å": 0.025, "coupling_taken_at": "v_O–v_Zr(0)", "Sommerfeld_factor_at_300_K": 9.0, "coefficient_at_300_K_cm³_per_s": 2.2e-09, "cross_section_cm²": {"150 K": 3.5e-17, "450 K": 9.3e-16}, "its_activation_energy_near_300_K_eV": 0.08}}, "agreement_between_methods": {"the_level_lies": {"in the gap's lower half": "HSE06, DD-r²SCAN, HISS and r²SCAN"}, "the_lower_barrier_on_the_curves_is": {"the electron's": "HSE06, HISS and r²SCAN"}, "the_electron's_capture_is": {"inverted": "HSE06, DD-r²SCAN, HISS and r²SCAN"}, "the_hole's_capture_is": {"not inverted": "HSE06, DD-r²SCAN, HISS and r²SCAN"}, "range_of_λ_among_the_hybrids_as_percent_of_its_mean": 18}, "atoms_in_HSE06": {"orbital_that_takes_the_carrier": "By Löwdin's projections at x = 0.4 and one k-point, which can make like atoms differ, it has 46% on O1 (mostly p) and 39% on O2 (mostly p), and 1% on the half of the atoms that is furthest from the defect.", "bonds_and_near_distances_that_change_most_Å_from_0_to_-1": ["O2–O1 1.447 → 2.218", "O1–O9 5.458 → 4.956", "O1–O5 3.503 → 3.069", "O8–O1 5.070 → 4.670", "O2–Zr3 2.242 → 2.067", "Zr2–O1 2.553 → 2.722", "Zr2–O2 2.261 → 2.149", "Hf1–O11 2.114 → 2.209", "Hf2–O1 2.180 → 2.094"], "columns": "atom | place at x = 0, in Å from the defect's middle | move to x = 1, in Å | moments at x = 0 and 1, in μB | Bader charges likewise", "nearest_atoms": ["O1 | -0.68 -0.12 1.93 | 0.28 0.15 -0.40 | 0.00 0.66 | -0.71 -0.91", "O2 | -1.52 -0.15 3.10 | -0.14 0.10 0.24 | 0.00 0.26 | -0.77 -1.22", "Hf1 | -2.31 1.14 1.46 | 0.09 -0.08 0.07 | 0.00 0.00 | 2.73 2.76", "O3 | 1.71 -2.72 -2.22 | 0.00 -0.01 -0.01 | 0.00 0.00 | -1.41 -1.41", "Hf2 | 0.55 -1.90 1.68 | -0.03 0.06 -0.04 | 0.00 0.01 | 2.76 2.77", "O4 | -1.60 -0.19 -1.84 | -0.01 0.00 0.00 | 0.00 0.00 | -1.31 -1.31", "O5 | 1.62 2.00 0.34 | 0.01 0.00 -0.01 | 0.00 0.00 | -1.32 -1.32", "Hf3 | 0.39 -1.82 -3.69 | 0.00 0.00 0.00 | 0.00 0.00 | 2.75 2.75", "Zr1 | 2.92 -1.73 -0.85 | 0.01 -0.02 -0.02 | 0.00 0.00 | 2.71 2.70", "O6 | -1.19 2.36 0.34 | 0.00 0.01 0.03 | 0.00 0.01 | -1.33 -1.33", "O7 | 1.03 -0.83 3.51 | -0.03 0.00 -0.02 | 0.00 0.00 | -1.35 -1.36", "O8 | -1.12 2.51 -2.39 | 0.01 -0.01 0.01 | 0.00 0.00 | -1.34 -1.34", "O9 | 1.83 2.08 -2.40 | 0.01 0.01 0.00 | 0.00 0.00 | -1.32 -1.33", "O10 | 1.99 -0.70 0.76 | 0.09 -0.03 0.00 | 0.00 0.02 | -1.38 -1.37", "Zr2 | 0.19 0.96 4.07 | -0.07 -0.04 -0.03 | 0.00 0.00 | 2.73 2.74", "Zr3 | -2.54 -1.87 4.12 | 0.03 0.09 -0.02 | 0.00 0.01 | 2.74 2.74", "O11 | -3.82 2.01 0.26 | 0.03 -0.04 0.01 | 0.00 0.00 | -1.39 -1.39"]}, "curves_in_HSE06": {"columns": "x | Q in u½Å | the cell's energy in eV above its own minimum, of v_O–v_Zr(0) | of v_O–v_Zr(-1). Brackets mark a point that the curve leaves out, as one charge's electrons are changing their state there or before it, and a dash one that wasn't obtained.", "points": ["-0.41 | -1.51 | 2.665 | –", "-0.32 | -1.20 | 1.451 | –", "-0.23 | -0.85 | 0.631 | –", "-0.16 | -0.58 | 0.261 | (4.221)", "0.00 | 0.00 | 0.000 | (3.528)", "0.20 | 0.74 | 0.264 | 2.141", "0.40 | 1.48 | 0.818 | 1.026", "0.60 | 2.23 | 1.408 | 0.387", "0.80 | 2.97 | 1.870 | 0.083", "1.00 | 3.71 | 2.170 | 0.000", "1.25 | 4.64 | (2.431) | 0.103", "1.62 | 6.01 | (2.852) | 0.577", "1.98 | 7.33 | – | 1.406", "2.34 | 8.67 | – | 2.557"]}, "host_crystal": {"primitive_cell_Å": ["0.0000 5.0511 0.0000", "-0.0077 0.0000 5.0781", "5.2654 0.0000 -0.0080"], "supercell_matrix": [[-2, 1, -1], [1, -2, -1], [-1, -2, 1]], "nearest_image_Å": 12.5, "means_over_directions_in_r²SCAN": {"optical_permittivity": 4.88, "static_permittivity": 23.6, "mean_longitudinal_optical_phonon_meV": 83}, "masses_of_one_band_and_valley_in_HSE06": {"electron": {"density_of_states": 1.8, "harmonic_mean": 1.8}, "hole": {"density_of_states": 2.5, "harmonic_mean": 1.7}}}, "notes_on_the_results": {"notes_with_values_in_HSE06_unless_they_name_another_method": ["At the other charge's structure v_O–v_Zr(0) has a lower electronic state than the one whose values are given: by 0.74 eV in HSE06 (net spin 2 μB), 0.96 eV in DD-r²SCAN (net spin 2 μB), 1.29 eV in HISS (net spin 0 μB) and 0.45 eV in r²SCAN (net spin 2 μB).", "v_O–v_Zr(-1) is never the lowest charge (a negative U), by at least 0.15 eV: 0 and -2 are equal at 1.52 eV from the valence band's edge.", "In HSE06, DD-r²SCAN and HISS the carrier changes its orbital on the defect between the minima. The curves keep to one orbital, so barriers beyond that change are less sure.", "In HISS an atom moves by over 0.6 Å, so one straight vibration describes the change only roughly.", "In r²SCAN the relaxation energy of v_O–v_Zr(0) is from a calculated point that the curves leave out, where the carrier has partly spread. The extended curve passes above it, at 1.52 eV, since the spreading lowers that point and the extension can overshoot."]}, "run_times": ["HSE06 relaxation and search for lower electronic states in our DFT code, 3 runs (142 atoms): 30 to 37 s each on one H100.", "HSE06 in our DFT code: both charges' relaxations, the points of both curves, and the searches for lower electronic states (142 atoms): 239 s on one H100.", "HSE06 relaxation of the perfect supercell, and band edges in the primitive cell, in our DFT code (144 atoms): 24 s on one H200.", "HSE06 electron–phonon couplings with the band edges in our DFT code (142 atoms): 69 s on one H100.", "DD-r²SCAN in our DFT code: both charges' relaxations, the points of both curves, and the searches for lower electronic states (142 atoms): 373 s on one H100.", "DD-r²SCAN relaxation of the perfect supercell, and band edges in the primitive cell, in our DFT code (144 atoms): 24 s on one H200.", "HISS in our DFT code: both charges' relaxations, the points of both curves, and the searches for lower electronic states (142 atoms): 368 s on one H100.", "HISS relaxation of the perfect supercell, and band edges in the primitive cell, in our DFT code (144 atoms): 34 s on one H200.", "r²SCAN in our DFT code: both charges' relaxations, the points of both curves, and the searches for lower electronic states (142 atoms): 1,228 s on 32 vCPUs (AMD EPYC 9755).", "r²SCAN relaxation of the perfect supercell, and band edges in the primitive cell, in our DFT code (144 atoms): 17 s on 32 vCPUs (AMD EPYC)."]}